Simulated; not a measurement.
{"formula": "V2Fe3Al", "space_group": "Cmmm", "property": "magnetic ground state among collinear orders", "method": {"name": "r²SCAN", "program": "dft", "known_error": "On metals of V to Ni other than oxides and halides in our tests, it told rightly whether a magnet has a net moment or is an antiferromagnet in 82 of 96, made strong magnets' net moments 14% too large on average, and gave moments to 13 of 22 that have no magnetic order. Its competing phases and elements may have used any of our builds. Put on one zero, their energies agreed within 0.13 meV per atom in nine of ten, but about one magnetic run in fifty ended in another state."}, "notes": ["The moments are spins alone, and a site's is that within a sphere whose radius is about 0.4 of its atom's shortest bond.", "A label such as Fe1 counts that element's sites, in the structure's order.", "r²SCAN puts the magnetic metals Cr, Fe and Co too low in energy beside many of their compounds, so one that has been made can seem unstable, most of all where that element is among its competing phases.", "Plain r²SCAN's moments in the antiferromagnetic metals that we tested were about right where the measured ones are large, but 1 to 2 μB too high where those are about 2 μB or less. Plain r²SCAN also gives moments, small or large, to many metals that have no magnetic order."], "caution": "Some of these results are doubtful; see the notes after them.", "values": {"magnetic_order": "antiferromagnetic", "kind_of_order_is_decided_in_this_method": true, "net_moment_μB_per_formula_unit": 0.0, "site_moments_μB": {"Fe1": [1.73, -1.73], "Fe2": [1.8, -1.8]}, "list_of_orders": [{"order": "the ground state's order (spins opposed in none of the Fe2–Fe2 pairs at 2.80 Å, all of the Fe1–Fe1 pairs at 2.84 Å and all of the Fe2–Fe2 pairs at 2.84 Å)", "energy_meV_per_magnetic_atom": -45}, {"order": "spins opposed in all of the Fe2–V pairs at 2.45 Å, none of the Fe2–Fe2 pairs at 2.80 Å, none of the Fe1–Fe1 pairs at 2.84 Å and none of the Fe2–Fe2 pairs at 2.84 Å (1.0 μB on V and 0.5 to 1.6 μB on Fe)", "energy_meV_per_magnetic_atom": -1.9}, {"order": "Fe opposed to V (spins opposed in all of the Fe2–V pairs at 2.45 Å, none of the Fe2–Fe2 pairs at 2.80 Å, none of the Fe1–Fe1 pairs at 2.84 Å and none of the Fe2–Fe2 pairs at 2.84 Å) (1.2 μB on V)", "energy_meV_per_magnetic_atom": 0}]}, "structure": {"cell": {"a": 4.127, "b": 12.239, "c": 2.845}, "sites": [["V", "4i", 0, 0.3362, 0], ["Fe", "2c", 0.5, 0, 0.5], ["Fe", "4j", 0, 0.1728, 0.5], ["Al", "2a", 0, 0, 0]], "relaxed_in": "r²SCAN", "starting_structure": "a calculated one from the Alexandria database"}, "ground_state": {"method": "r²SCAN", "program": "dft", "energy_above_hull_meV_per_atom": 86}, "notes_on_the_results": {"notes": ["By their coarse meshes of k-points, the list's energies can be several meV off.", "Spins are parallel out to 2.80 Å, and opposed in all of the Fe1–Fe1 pairs at 2.84 Å and in all of the Fe2–Fe2 pairs at 2.84 Å. The spins form alternating (001) layers, 2.8 Å apart.", "This is the lowest state found from 44 collinear starts. The list's distances and energies, per Fe, are from rougher runs with fewer k-points, on one structure close to the final one. With the two compared states relaxed and with the full k-points, this state lies 31 meV per Fe below the state that parallel spins led to. Some spins of a parallel start turned over by themselves, so there is no relaxed parallel state to compare with. The list leaves out further states, from +10.1 up."]}}